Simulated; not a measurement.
{"material": "amorphous SiO₂/largely crystalline HfO₂ with an oxide layer of 75% Ca and 25% Ra", "family": "dipole layers between amorphous silica and largely crystalline hafnia", "design": {"dopant": "Ca", "codopant": "Ra", "share": 25}, "added_cations_1e14_per_cm2": {"Ca": 5.44, "Ra": 1.81}, "method": "Learned potentials made this structure. NEP89 quenched the two films, and PET-MAD relaxed them, and then, with every mass set to 25 u, melted the middle of the stack at 5000 K, held it at 3200 K for 4.5 ps, cooled it to 1400 K in 9 ps and then to 100 K, and relaxed it. r²SCAN at 500 eV (PAW, Γ point, dipole correction) then relaxed it for up to 12 steps, towards 0.12 eV/Å. Atoms tagged 0 stayed where the potentials put them, and those tagged 2 moved as one body. The undoped stacks' and crystalline oxides' values were calculated beforehand in the DFT code, with the same PAW files. A threshold shift is the vacuum step of a blank, which is the same stack with a layer of HfO₂, less this stack's.", "check_against_measurements": "This method missed its check: for six elements, differences between mean shifts were 0.32 V off, where 0.25 was allowed and predicting no change gives 0.44. That supports a large change's direction, and not its size. The other quantities are unchecked. No measured shift was compared for Ca. No measured shift was compared for Ra.", "limits": "There is no silicon channel, gate metal or fixed charge, and the layer was put at the interface by hand. The potentials have no explicit long-range electrostatics. PET-MAD's energies favour large dipoles more than r²SCAN's do, so it probably exaggerates differences between layers. The slab's free faces can set its gap. The melt's height is fixed by an assumed volume for each oxide, which the added thickness mostly repeats.", "note": "This is one small glass. Its step scatters from glass to glass by 0.6 to 1.2 V, depending on the layer, so only the mean of many is a prediction. A state's shares are as the DFT code divides it among the atoms, and another division would give other shares.", "zero_of_the_shifts": "The blank only adds HfO₂ to HfO₂, which should shift nothing, yet its vacuum step lies 0.26 ± 0.05 V from that of the stack with no layer, for an unknown cause. So the zero of these shifts is unsure by about that much, and those from the blank were mostly more negative than the measured ones.", "threshold_shift_of_all_cells_V": {"mean": -1.107, "standard_error": 0.083, "cells": 127, "mean_from_the_stack_with_no_layer": -0.846}, "r2SCAN": {"vacuum_step_hafnia_less_silica_eV": 0.581, "slab_gap_eV": 3.704, "highest_filled_state_shares": {"O": 0.94, "Si": 0.0, "Hf": 0.06, "Ca": 0.0, "Ra": 0.0}, "lowest_empty_state_shares": {"O": 0.69, "Si": 0.29, "Hf": 0.01, "Ca": 0.02, "Ra": 0.0}, "threshold_shift_V": -2.208, "largest_force_left_eV_per_angstrom": 0.84, "dopants": {"Ca": {"effective_coordination_number": 4.82, "oxygen_bond_angstrom": 2.379, "share_of_its_oxygens_on_Si": 0.37, "share_of_its_oxygens_on_Hf": 0.7}, "Ra": {"effective_coordination_number": 7.74, "oxygen_bond_angstrom": 2.878, "share_of_its_oxygens_on_Si": 0.22, "share_of_its_oxygens_on_Hf": 0.83}}, "Si_O_Si_bridges": 45, "oxygens_on_one_Si": 6, "O_O_bonds": 0}, "structure_from_the_learned_potentials": {"cell_angstrom": [10.5, 10.5, 29.0], "elements": "O O O Si O Si Si Si O O O O O O Si O Si Si O O O O O O Si O Si O O Si Si Si O Si O O O Si Si O O O O O O O O Si O O O Si O Si O O O O O O Si O Si O Si O Si O Si O Si O O O O O O O Hf O O O O O O Hf Hf Hf O Hf O Hf O O Hf O O O O O O O O O O Hf O O Hf O O O O Hf O Hf Hf O O O O Hf O Hf O O Hf O O O Hf Hf O O Hf Hf Hf Hf O Hf Hf O O Hf Ca Ca O Ra Ra O O Ca Ca Ca Ca O O O O O", "tags": "1010001111111110011110001100010101011111001110111010111000000010011100001121121121221222111112221212112112221122111122222121122111112122222122211111111111111111", "positions_angstrom": [[5.607, 7.562, 11.465], [4.009, 0.845, 5.853], [0.824, 0.934, 12.202], [4.506, 9.771, 5.968], [3.148, 3.468, 6.32], [2.521, 4.906, 6.917], [3.327, 5.017, 9.855], [9.252, 2.017, 9.859], [4.606, 10.014, 12.255], [9.641, 5.386, 10.74], [8.958, 0.876, 10.985], [0.475, 6.427, 12.54], [2.199, 5.834, 10.608], [8.532, 7.133, 12.387], [4.694, 1.165, 12.501], [4.399, 2.02, 8.213], [7.486, 9.611, 6.159], [3.865, 2.041, 9.796], [1.779, 3.69, 14.799], [4.964, 1.862, 11.001], [7.224, 9.41, 12.078], [7.993, 0.663, 6.018], [10.472, 0.589, 6.402], [8.596, 8.468, 5.745], [5.758, 9.22, 11.441], [7.241, 5.688, 9.969], [9.773, 7.464, 6.301], [3.448, 8.718, 5.257], [9.188, 4.302, 8.43], [2.8, 3.397, 13.554], [3.411, 1.947, 6.915], [8.523, 4.714, 9.827], [0.634, 7.739, 5.411], [1.459, 2.051, 11.201], [2.069, 1.305, 7.574], [2.603, 1.168, 10.385], [9.011, 4.62, 13.258], [8.62, 8.633, 11.798], [9.485, 5.787, 12.314], [8.187, 3.205, 10.392], [2.666, 6.396, 6.209], [0.243, 10.16, 8.798], [8.958, 8.629, 10.188], [3.137, 3.455, 10.018], [1.872, 3.306, 12.185], [9.349, 5.873, 6.228], [5.754, 9.774, 9.922], [1.567, 7.067, 11.438], [0.913, 8.003, 10.273], [8.902, 1.745, 8.296], [3.458, 1.814, 13.395], [9.834, 4.478, 6.942], [4.772, 5.381, 10.469], [9.754, 0.628, 12.429], [0.286, 2.502, 10.14], [1.863, 9.152, 7.097], [10.144, 7.732, 7.878], [6.03, 9.548, 5.386], [9.42, 3.087, 6.136], [0.948, 4.583, 7.09], [9.185, 1.55, 6.696], [3.348, 5.159, 8.274], [5.867, 6.51, 10.205], [7.209, 9.273, 7.722], [2.166, 7.961, 5.982], [9.15, 1.572, 13.549], [10.316, 8.621, 9.26], [6.012, 1.344, 13.348], [1.078, 0.036, 7.458], [4.611, 9.432, 7.566], [5.838, 8.989, 8.52], [5.655, 7.423, 8.908], [2.481, 6.722, 15.739], [3.594, 2.364, 19.095], [1.857, 4.27, 23.691], [3.998, 0.238, 16.72], [0.399, 5.901, 17.57], [4.296, 0.76, 23.741], [6.122, 7.518, 16.386], [0.727, 0.953, 19.838], [1.892, 2.523, 21.734], [6.022, 5.365, 17.367], [1.856, 0.769, 23.687], [7.109, 7.764, 23.692], [1.177, 3.153, 17.628], [5.734, 4.264, 22.218], [0.485, 4.266, 22.216], [8.402, 6.013, 23.316], [0.472, 4.259, 20.106], [10.135, 6.026, 19.38], [8.588, 7.372, 19.985], [7.034, 6.184, 19.418], [1.995, 9.427, 15.12], [4.299, 4.262, 23.742], [5.733, 0.762, 22.219], [9.546, 0.765, 23.743], [5.984, 6.228, 14.816], [1.894, 9.514, 21.733], [8.51, 4.932, 18.946], [9.549, 4.264, 23.741], [3.869, 3.919, 16.495], [0.734, 7.705, 20.021], [9.865, 2.517, 21.926], [5.909, 2.516, 17.822], [4.81, 8.608, 15.199], [8.4, 9.512, 23.317], [9.87, 9.518, 21.928], [4.617, 2.512, 21.928], [0.544, 9.483, 19.102], [5.8, 4.554, 20.028], [7.144, 6.015, 21.732], [9.868, 6.015, 21.922], [4.539, 7.659, 17.627], [5.498, 4.435, 15.395], [5.733, 7.742, 20.128], [1.651, 2.712, 19.49], [8.399, 2.514, 23.318], [4.618, 9.511, 21.925], [7.145, 9.509, 21.734], [7.108, 4.266, 23.688], [1.858, 7.763, 23.685], [7.123, 9.222, 19.598], [1.894, 6.011, 21.729], [2.033, 5.001, 16.776], [10.442, 9.234, 17.223], [4.619, 6.012, 21.925], [0.482, 0.768, 22.218], [5.868, 0.418, 20.078], [9.02, 1.244, 16.525], [8.9, 10.073, 19.128], [4.939, 0.926, 18.342], [4.69, 4.099, 18.42], [9.55, 7.762, 23.738], [2.405, 9.216, 18.409], [0.485, 7.764, 22.213], [5.737, 7.762, 22.218], [3.149, 6.012, 23.314], [3.148, 2.514, 23.317], [4.298, 7.762, 23.742], [3.212, 8.748, 16.516], [3.15, 9.511, 23.316], [7.142, 2.513, 21.735], [7.105, 0.763, 23.688], [8.571, 9.915, 16.995], [7.437, 2.882, 12.686], [0.893, 7.821, 14.366], [7.516, 8.954, 15.596], [8.276, 2.39, 19.233], [1.389, 1.19, 15.793], [6.598, 10.284, 17.77], [4.094, 4.399, 13.698], [4.193, 6.994, 13.64], [5.911, 0.082, 15.218], [3.307, 7.338, 19.614], [9.12, 3.159, 15.203], [6.983, 3.34, 14.923], [2.98, 5.208, 18.604], [9.711, 9.49, 12.673], [2.513, 7.789, 12.468], [7.317, 7.781, 18.002]]}, "structure_after_r2SCAN": {"cell_angstrom": [10.5, 10.5, 29.0], "elements": "O O O Si O Si Si Si O O O O O O Si O Si Si O O O O O O Si O Si O O Si Si Si O Si O O O Si Si O O O O O O O O Si O O O Si O Si O O O O O O Si O Si O Si O Si O Si O Si O O O O O O O Hf O O O O O O Hf Hf Hf O Hf O Hf O O Hf O O O O O O O O O O Hf O O Hf O O O O Hf O Hf Hf O O O O Hf O Hf O O Hf O O O Hf Hf O O Hf Hf Hf Hf O Hf Hf O O Hf Ca Ca O Ra Ra O O Ca Ca Ca Ca O O O O O", "tags": "1010001111111110011110001100010101011111001110111010111000000010011100001121121121221222111112221212112112221122111122222121122111112122222122211111111111111111", "positions_angstrom": [[5.897, 7.52, 11.462], [4.009, 0.845, 5.853], [0.98, 0.73, 11.985], [4.506, 9.771, 5.968], [3.148, 3.468, 6.32], [2.521, 4.906, 6.917], [3.358, 5.018, 9.859], [9.3, 2.0, 9.845], [4.917, 10.032, 12.381], [9.73, 5.36, 10.789], [9.015, 0.875, 10.984], [0.755, 6.56, 12.518], [2.112, 5.722, 10.492], [8.714, 7.078, 12.418], [4.9, 1.196, 12.449], [4.399, 2.02, 8.213], [7.486, 9.611, 6.159], [3.99, 2.034, 9.792], [1.845, 3.248, 14.641], [5.134, 1.763, 10.915], [7.367, 9.405, 12.142], [7.993, 0.663, 6.018], [10.472, 0.589, 6.402], [8.596, 8.468, 5.745], [5.916, 9.155, 11.459], [7.283, 5.643, 9.933], [9.773, 7.464, 6.301], [3.448, 8.718, 5.257], [9.188, 4.302, 8.43], [2.86, 3.152, 13.37], [3.411, 1.947, 6.915], [8.603, 4.723, 9.866], [0.634, 7.739, 5.411], [1.537, 1.934, 11.056], [2.069, 1.305, 7.574], [2.716, 1.135, 10.239], [9.469, 4.708, 13.413], [8.744, 8.572, 11.847], [9.788, 5.832, 12.36], [8.296, 3.206, 10.426], [2.666, 6.396, 6.209], [0.243, 10.16, 8.798], [9.013, 8.587, 10.215], [3.359, 3.462, 10.089], [1.871, 3.174, 12.058], [9.349, 5.873, 6.228], [5.829, 9.743, 9.946], [1.777, 7.081, 11.296], [1.002, 7.999, 10.18], [8.902, 1.745, 8.296], [3.501, 1.61, 13.173], [9.834, 4.478, 6.942], [4.771, 5.472, 10.48], [9.916, 0.561, 12.349], [0.361, 2.423, 10.019], [1.863, 9.152, 7.097], [10.144, 7.732, 7.878], [6.03, 9.548, 5.386], [9.42, 3.087, 6.136], [0.948, 4.583, 7.09], [9.185, 1.55, 6.696], [3.348, 5.159, 8.274], [5.935, 6.507, 10.192], [7.209, 9.273, 7.722], [2.166, 7.961, 5.982], [9.522, 1.548, 13.52], [10.348, 8.61, 9.263], [6.116, 1.611, 13.383], [1.078, 0.036, 7.458], [4.611, 9.432, 7.566], [5.838, 8.989, 8.52], [5.655, 7.423, 8.908], [2.903, 5.913, 15.58], [3.918, 1.556, 18.741], [2.256, 3.418, 23.237], [4.222, -0.285, 16.266], [0.64, 5.165, 17.014], [4.694, -0.091, 23.287], [6.446, 7.091, 15.897], [1.02, 0.109, 19.46], [2.291, 1.671, 21.28], [6.191, 4.696, 17.075], [2.254, -0.082, 23.234], [7.507, 6.912, 23.238], [1.479, 2.289, 17.201], [6.132, 3.412, 21.764], [0.884, 3.415, 21.762], [8.8, 5.161, 22.862], [0.77, 3.402, 19.641], [10.458, 5.184, 18.922], [8.971, 6.485, 19.468], [7.372, 5.345, 18.861], [2.156, 8.41, 14.832], [4.697, 3.411, 23.288], [6.132, -0.09, 21.765], [9.945, -0.086, 23.29], [6.14, 5.726, 14.468], [2.293, 8.663, 21.28], [8.867, 4.138, 18.264], [9.948, 3.413, 23.287], [4.21, 3.149, 16.151], [1.105, 6.86, 19.537], [10.264, 1.666, 21.472], [6.23, 1.739, 17.435], [5.118, 8.179, 14.774], [8.798, 8.661, 22.863], [10.268, 8.666, 21.474], [5.015, 1.661, 21.474], [0.783, 8.672, 18.724], [6.249, 3.692, 19.593], [7.542, 5.164, 21.278], [10.266, 5.163, 21.468], [4.91, 7.185, 17.216], [5.79, 3.93, 15.146], [6.119, 6.884, 19.664], [1.959, 1.845, 19.047], [8.797, 1.663, 22.864], [5.017, 8.66, 21.472], [7.543, 8.657, 21.281], [7.507, 3.415, 23.234], [2.256, 6.912, 23.231], [7.408, 8.421, 19.13], [2.293, 5.16, 21.275], [2.412, 4.178, 16.463], [10.64, 8.372, 16.83], [5.017, 5.161, 21.471], [0.881, -0.084, 21.764], [6.228, -0.4, 19.63], [9.383, 0.612, 16.241], [9.177, 9.303, 18.712], [5.257, 0.178, 17.928], [4.993, 3.278, 18.102], [9.948, 6.911, 23.284], [2.632, 8.556, 17.996], [0.884, 6.912, 21.759], [6.135, 6.91, 21.764], [3.548, 5.16, 22.86], [3.547, 1.662, 22.863], [4.697, 6.91, 23.288], [3.566, 8.276, 16.16], [3.548, 8.659, 22.862], [7.54, 1.661, 21.282], [7.504, -0.088, 23.234], [8.862, 9.3, 16.586], [7.918, 2.916, 12.808], [0.786, 6.769, 15.226], [7.86, 8.441, 15.086], [8.647, 1.604, 18.909], [1.534, 0.403, 15.079], [6.859, 9.485, 17.279], [4.131, 4.137, 13.463], [4.135, 6.527, 13.462], [6.239, -0.388, 14.681], [3.655, 6.615, 19.145], [9.66, 2.981, 15.422], [7.551, 3.202, 14.962], [3.297, 4.396, 18.318], [9.823, 9.466, 12.653], [3.086, 7.674, 11.861], [7.69, 7.037, 17.503]]}, "run_times": ["melt and quench of 2 cells with the learned potential PET-MAD, 64 runs (160 atoms): 3,443 to 6,582 s each on 4 vCPUs (AMD EPYC, Intel Xeon).", "r²SCAN relaxation, 127 runs (160 atoms): 231 to 2,718 s each on 16 vCPUs (AMD EPYC, Intel Xeon).", "HSE06 single point, 4 runs (160 atoms): 812 to 946 s each on 16 vCPUs (Intel Xeon)."]}